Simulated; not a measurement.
{"what": "Modifying a surface, as before an etch: H replaced by I, on Ge(100)-(2×1), with one H on each dimer atom", "coverage": "2 exchanges in the cell, which is 1.6 per nm², or 1/4 for each (1×1) cell of the unreconstructed face", "series": "The coverage changes, through 1, 2, 4, 6 and 8 in the cell.", "method": "Plane-wave PAW DFT in our DFT code, with a smooth cutoff centred on 570 eV, a Γ-centred 3×3 mesh, a dipole correction, and Gaussian smearing of 0.02 eV, extrapolated to zero. Slabs and gases were relaxed in r²SCAN+rVV10. RPBE, rev-vdW-DF2 and HSE06 are single points on the r²SCAN+rVV10 structures and lattice, and of those only rev-vdW-DF2 has dispersion. The cell keeps the untreated lattice, so a modified layer can be strained. Energies have no zero-point, thermal or spin–orbit terms, and none is a barrier. Each slab's energy had a search for lower electronic states, spin-polarised ones included (a lighter one in HSE06). Each gas is the lowest of a few shapes, in each functional's own lowest spin, which needn't be the measured ground state.", "starting_surface": "Ge₅₆H₂₄, over 128.0 Å². The slab was cut from the bulk crystal, with 7 atomic layers and an H-capped back. The lowest 2 layers and their H are held.", "search": "Basin hopping with short anneals, on the learned potentials PET-MAD-XS and PET-MAD-S (1.6), which have no spin, tried 7,088 structures, with the added atoms on the surface, in its bonds and beneath it. The lowest structures on like materials and with other added elements were also tried here, first on a learned potential. The surface's own atoms could move, but none was added or lost beyond the exchange, which fixes only the net composition. A structure didn't count if a molecule had come off (but for a hydride that hydrogen bonds hold), if two like added atoms had bonded, if one lay among the held atoms, or if it stood over 6 Å above the starting top. DFT calculated 5 of them and relaxed 4, with PET-MAD-S choosing the optimiser's steps. The lowest in this cell needn't be the real surface's form, nor one that it can reach.", "known_errors": "This kind's check against measurements passed for structures, and missed for energies and levels. In r²SCAN+rVV10, 25 bond lengths of adatoms on metals, Si and Ge were off by a mean 1.3% (0.03 Å), and the commonest site was right in all 30 layers, though for I on Ni(100) the lowest structure was a rebuilt one, and not the measured overlayer. It overbound H, O, Cl and I on metals by a mean 12% of the bond to the free atom (0.41 eV in 14 cases, against a mark of 8%), and by 28% in the four with a halogen. On those 14, rev-vdW-DF2 erred by 12% and RPBE by 5%. They take the lowest calculated coverage, which can be below the measured one. In r²SCAN+rVV10, eight changes of a work function, ionisation energy or electron affinity were off by a mean 38% (0.51 eV, against a mark of 25%), and 11 of 12 measured signs were right. The largest error was 87% (2.6 eV), for O on diamond, where the search found a rebuilt layer that the real surface needn't have. No binding energy was checked on a semiconductor. Against nine measured enthalpies of reactions among main-group gases, the bare electronic energies were off by a mean 2% (0.16 eV) in r²SCAN+rVV10, 8% in RPBE, 5% in rev-vdW-DF2 and 2% in HSE06. Against four of tungsten's fluorides, which also lack spin–orbit coupling, r²SCAN+rVV10 overbound by a mean 7% (0.9 eV). Removal energies haven't been checked against measurements, and aren't etch rates. They can jump by several eV between coverages, with how well the hole heals. Of about 1,600 whose remaining atoms another calculation also reached, a fifth were over 10% lower with the rest in its lowest known form. RPBE's removal energies can be far below the others'. In one test each on Si, TiN and HfO₂, relaxing the slabs in RPBE at its own volume raised them by 1, 5 and 19% (up to 0.65 eV), which closed under a fifth of that difference. A second search, twice as hard and from another seed, ended over 0.05 eV a cell above or below the first in 3 of 78 plain overlayers, and in 33 of 76 rebuilt layers. Those 33 differed by a median 3% of the mean reaction energy (0.04 eV), and four by over 10%. On the same structures and one k-point, VASP differed from our DFT code by a mean 0.7% in both 173 reaction energies (0.01 eV) and 100 removal energies (0.03 eV).", "lowest_structure_in_r²SCAN+rVV10": "The added atoms lie on the surface, and break none of its back bonds.", "reaction_energies_eV (negative is downhill)": [{"reaction": "H(surface) + HI(g) → I(surface) + H₂(g)", "mean_from_the_starting_surface": {"r²SCAN+rVV10": -1.02, "RPBE": -0.8, "rev-vdW-DF2": -1.05, "HSE06": -0.8}, "methods_on_its_sign": "they agree", "mean_from_1_to_2_in_the_cell": {"r²SCAN+rVV10": -1.02, "RPBE": -0.8, "rev-vdW-DF2": -1.04, "HSE06": -0.79}}, {"reaction": "H(surface) + 1/2 I₂(g) → I(surface) + 1/2 H₂(g)", "mean_from_the_starting_surface": {"r²SCAN+rVV10": -1.07, "RPBE": -0.84, "rev-vdW-DF2": -1.06, "HSE06": -0.88}, "methods_on_its_sign": "they agree"}], "taking_off_an_atom": {"about": "The energy to take one atom of the surface into the gas, alone or with ligands from within 5 Å. PET-MAD-S ranked up to 12 unlike atoms that have enough within that reach, mostly with only their own and the nearest others, and DFT relaxed what the easiest of those left behind. That had no further search, so each value is an upper bound on its reaction's energy in this cell. A lone atom was taken from a modified site. Bonds and moves are net changes, since a like atom can drop into the hole. Only these products were tried.", "from_this_surface": [{"leaves_as": "GeI(g)", "its_unpaired_electrons_in_r²SCAN+rVV10": 1, "energy_eV": {"r²SCAN+rVV10": 5.24, "RPBE": 3.82, "rev-vdW-DF2": 4.55, "HSE06": 4.94}, "methods_on_the_sign": "they agree", "bonds_cut": {"Ge–Ge": 3}, "its_ligands": "It had 1 of its 1 ligand already.", "atoms_tried": 4, "largest_move_of_the_rest_Å": 1.3}, {"leaves_as": "GeI₂(g)", "its_unpaired_electrons_in_r²SCAN+rVV10": 0, "energy_eV": {"r²SCAN+rVV10": 4.36, "RPBE": 2.61, "rev-vdW-DF2": 3.42, "HSE06": 3.88}, "methods_on_the_sign": "they agree", "bonds_cut": {"Ge–Ge": 3, "Ge–H": 1, "Ge–I": 2}, "net_bonds_gained_by_the_rest": {"Ge–H": 1}, "its_ligands": "It had none of its 2 ligands, and took 2 from other atoms.", "atoms_tried": 1, "largest_move_of_the_rest_Å": 2.57}], "from_the_starting_surface": [{"leaves_as": "GeH(g)", "its_unpaired_electrons_in_r²SCAN+rVV10": 1, "energy_eV": {"r²SCAN+rVV10": 5.78, "RPBE": 4.53, "rev-vdW-DF2": 5.07, "HSE06": 5.62}, "methods_on_the_sign": "they agree", "bonds_cut": {"Ge–Ge": 3}, "its_ligands": "It had 1 of its 1 ligand already.", "atoms_tried": 3, "largest_move_of_the_rest_Å": 1.47, "with_the_rest_in_its_lowest_known_form": {"about": "Another calculation reached a lower structure of the remaining atoms, by taking GeCl off the surface with H replaced by Cl (1 in the cell). Getting there from this one may take several hops, which weren't calculated.", "energy_eV": {"r²SCAN+rVV10": 5.58, "RPBE": 4.3, "rev-vdW-DF2": 4.84, "HSE06": 5.41}}}]}, "the_modified_layer": {"about": "All in r²SCAN+rVV10, as means over each group. For the surface's own atoms, two numbers are the values before and after the modification. Bonds are judged by distance. A back bond joins two of the starting surface's atoms, other than H and terminal groups, and counts as broken once it's 25% longer or another atom has gone into it. ICOHP (more negative for a stronger covalent bond, and not a bond energy) and the bond order ICOBI come from our DFT code's own, still provisional projection, and compare only between bonds of the same elements. Bader's charges are left out where their basins are in doubt. Löwdin's depend on the projection, and show only trends.", "added_atoms": [{"atoms": "2 I, bonded to 1 Ge", "height_over_those_Å": 2.36, "Bader_charge_e": -0.36, "Löwdin_charge_e": -0.13, "I–Ge": {"length_Å": 2.556, "ICOHP_eV": -4.88, "ICOBI": 0.91}}], "lowest_and_highest_added_atom_over_the_starting_top_Å": [0.86, 0.86], "mean_distance_to_the_nearest_like_added_atom_Å": {"I": 8.0}, "the_surface's_atoms": [{"atoms": "2 Ge, bonded to 1 I of the added atoms", "rise_Å": -0.06, "Bader_charge_e": [0.31, 0.24], "change_of_Löwdin_charge_e": 0.03, "back_bonds_an_atom": {"before": 3.0, "kept": 3.0}, "kept_back_bonds": {"to": "Ge", "length_Å": [2.463, 2.47], "ICOHP_eV": [-5.08, -5.0], "ICOBI": [0.9, 0.864]}}], "broken_back_bonds_in_the_cell": 0}, "levels_eV": {"about": "The edges are the highest filled and lowest empty levels on the mesh, from the vacuum over the top face. The whole slab's are often states of its untreated back, so the upper half's take only levels with a third or more of their weight above about the starting slab's middle, and can jump by 1 eV or more as a level crosses that share. They are a thin slab's, which may be surface states, and aren't the bulk's ionisation energy or electron affinity.", "edges": {"r²SCAN+rVV10": {"before": {"whole_slab": [-4.92, -3.54], "upper_half": [-4.92, -3.54]}, "after": {"whole_slab": [-5.39, -4.01], "upper_half": [-5.39, -4.01]}}, "HSE06": {"before": {"whole_slab": [-5.09, -3.35], "upper_half": [-5.09, -3.35]}, "after": {"whole_slab": [-5.59, -3.84], "upper_half": [-5.59, -3.84]}}}, "rise_of_the_vacuum_level_over_the_held_atoms'_potential": {"r²SCAN+rVV10": 0.49, "RPBE": 0.46, "rev-vdW-DF2": 0.45, "HSE06": 0.52}}, "other_structures": {"others_that_r²SCAN+rVV10_relaxed_to_within_0.01_to_0.2_eV_a_cell": 2, "some_with_other_sites_or_bonds (which needn't be the next lowest)": [{"r²SCAN+rVV10_energy_above_this_one_eV_a_cell": 0.7, "added_atoms": "1 I bonded to 1 Ge; 1 I bonded to 2 Ge. Broken bonds of the surface's own: 1."}]}, "structure": {"about": "Relaxed in r²SCAN+rVV10, in Cartesian Å, and without its 52 deepest atoms.", "cell": [[11.313, 0.0, 0.0], [0.0, 11.313, 0.0], [0.0, 0.0, 30.0]], "added": ["I 2.67 2.99 13.57", "I 8.32 8.65 13.57"], "others": ["H 5.48 0.18 12.74", "H 11.13 5.84 12.74", "H 2.68 8.63 12.73", "H 8.34 2.97 12.73", "H 0.13 11.18 12.72", "H 5.79 5.52 12.72", "Ge 0.53 10.78 11.29", "Ge 6.19 5.12 11.29", "Ge 7.95 3.36 11.29", "Ge 2.30 9.02 11.29", "Ge 5.14 0.52 11.28", "Ge 10.79 6.18 11.28", "Ge 9.02 7.95 11.21", "Ge 3.36 2.29 11.21", "Ge 4.16 9.98 10.02", "Ge 6.99 1.50 10.02", "Ge 9.81 4.32 10.02", "Ge 1.33 7.16 10.02", "Ge 4.34 4.18 9.99", "Ge 10.00 9.84 9.99", "Ge 7.13 6.97 9.99", "Ge 1.47 1.32 9.99", "Ge 2.82 5.67 8.72", "Ge 8.48 0.01 8.72", "Ge 5.65 8.49 8.72", "Ge 11.30 2.83 8.72"]}, "run_times": ["r²SCAN+rVV10 relaxation of the starting surface in our DFT code, with other functionals' single points (80 atoms): 1,788 s on 16 vCPUs (Intel Xeon).", "r²SCAN+rVV10 relaxations of a gas in our DFT code, with other functionals' single points, 6 runs (2 to 3 atoms): 29 to 588 s each on 8 vCPUs (AMD EPYC).", "relaxations with the treatment undone, on the learned potential PET-MAD-S (1.6): 49 s on 16 vCPUs (Intel Xeon 6975P-C).", "r²SCAN+rVV10 relaxations of the surfaces that products leave behind, in our DFT code, with other functionals' single points, 2 runs (78 atoms): 5,691 to 8,204 s each on 16 vCPUs (AMD EPYC, Intel Xeon).", "HSE06 single points in our DFT code, from r²SCAN+rVV10's states, 2 runs (80 atoms): 100 to 126 s each on one H100.", "a look for atoms to remove, on the learned potential PET-MAD-S (1.6), 2 runs: 40 s each on 16 vCPUs (AMD EPYC 9755, Intel Xeon).", "basin hopping on the learned potentials PET-MAD-XS and PET-MAD-S (1.6), 2 runs (80 atoms): 672 s each on 16 vCPUs (AMD EPYC).", "r²SCAN+rVV10 relaxations of a coverage's candidates in our DFT code, with other functionals' single points (80 atoms): 2,424 s on 16 vCPUs (AMD EPYC 9755).", "relaxations with a learned potential, and not DFT, 2 runs (80 atoms): 1 s each on one shared H100."]}